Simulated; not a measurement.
{"formula": "Na3VOS3", "space_group": "Cmc2_1", "property": "Seebeck coefficient against doping and temperature", "of": {"carriers": "holes"}, "method": {"name": "Boltzmann equation at a constant relaxation time, on HSE06's bands with spin–orbit coupling, as our own script fitted them to its levels and r²SCAN's", "program": "The DFT code and BoltzTraP2 26.3.1", "known_error": "In our only tests with gaps over 1 eV in r²SCAN, on three oxides and TiCoSb, whose gaps reach 2.2 eV, it fell short of all 14 measured coefficients, typically by a third."}, "notes": ["BoltzTraP2 interpolated the bands from 85 k-points that symmetry leaves distinct, and misses further points near the edges by about 1 meV.", "Each mass is that of one parabolic band with as many holes and the same conductivity or Seebeck coefficient.", "The values without an axis are for grains of all orientations side by side.", "While one sign of carrier conducts, the coefficient depends on how the relaxation time changes with energy, and not on its length. The second set of values has scattering in proportion to the density of states, which in doped crystals missed measurements by more, nearly always falling short, and sometimes had the wrong sign.", "Doping only moves the Fermi level in the static crystal's bands, which is crude at 10²¹ per cm³. Phonon drag and polarons are left out, and whether the crystal can be so doped or so heated isn't calculated.", "The remaining notes are on the crystal's structure and ground state.", "In our tests on thirteen oxides of pentavalent V, the gap in r²SCAN was from 13% narrower than the measured one to 30% wider, and more often wider."], "caution": "Some of these results are doubtful; see the notes after them.", "structure": {"cell": {"a": 9.652, "b": 11.871, "c": 5.87}, "sites": [["Na", "4a", 0, 0.1186, 0], ["Na", "8b", 0.2065, 0.3794, 0.02], ["V", "4a", 0, 0.2965, 0.419], ["O", "4a", 0, 0.3014, 0.1374], ["S", "4a", 0, 0.1187, 0.5158], ["S", "8b", 0.1895, 0.376, 0.5344]], "relaxed_in": "r²SCAN", "starting_structure": "a measured one from the Crystallography Open Database"}, "values": {"net_doping_per_cm3": [1e+18, 1e+19, 1e+20, 1e+21], "seebeck_coefficient_microvolt_per_K": {"300 K": [627, 429, 237, 75], "600 K": [721, 522, 326, 140], "900 K": [775, 576, 379, 188]}, "seebeck_coefficient_with_scattering_by_density_of_states_microvolt_per_K": {"300 K": [559, 361, 170, 7], "600 K": [660, 462, 265, 81], "900 K": [722, 524, 327, 139]}, "seebeck_coefficient_by_axis_microvolt_per_K": {"a": {"300 K": [622, 424, 230, 59], "600 K": [703, 505, 308, 116], "900 K": [754, 555, 358, 164]}, "b": {"300 K": [633, 435, 243, 81], "600 K": [717, 518, 321, 129], "900 K": [763, 565, 367, 172]}, "c": {"300 K": [630, 433, 242, 97], "600 K": [755, 557, 361, 186], "900 K": [814, 616, 418, 228]}}, "conductivity_over_relaxation_time_1e18_per_ohm_m_s": {"300 K": [0.0074, 0.074, 0.7, 4.4], "600 K": [0.0038, 0.038, 0.36, 2.8], "900 K": [0.0024, 0.024, 0.24, 2.0]}, "conductivity_over_relaxation_time_by_axis_1e18_per_ohm_m_s": {"a": {"300 K": [0.01, 0.1, 0.96, 5.6], "600 K": [0.0047, 0.047, 0.46, 3.2], "900 K": [0.0028, 0.028, 0.27, 2.2]}, "b": {"300 K": [0.0072, 0.072, 0.68, 4.6], "600 K": [0.0037, 0.037, 0.36, 2.7], "900 K": [0.0023, 0.023, 0.22, 1.9]}, "c": {"300 K": [0.0048, 0.048, 0.45, 3.0], "600 K": [0.0029, 0.028, 0.28, 2.3], "900 K": [0.0022, 0.022, 0.22, 2.0]}}, "fermi_level_below_the_valence_band_top_eV": {"300 K": [-0.13, -0.07, 0.0, 0.08], "600 K": [-0.33, -0.21, -0.09, 0.04], "900 K": [-0.56, -0.38, -0.2, -0.01]}, "conductivity_mass_in_electron_masses": {"300 K": [3.8, 3.8, 4.0, 6.4], "600 K": [7.5, 7.5, 7.7, 10], "900 K": [12, 12, 12, 14]}, "seebeck_mass_in_electron_masses": {"300 K": [2.8, 2.8, 2.8, 2.6], "600 K": [2.9, 2.9, 2.9, 2.8], "900 K": [2.9, 2.9, 2.9, 2.9]}, "highest_power_factor_over_relaxation_time_1e10_W_per_m_K2_s": {"300 K": 4.4, "600 K": 6.0, "900 K": 7.1}, "doping_at_that_power_factor_per_cm3": {"300 K": 2e+20, "600 K": 5e+20, "900 K": 1e+21}, "seebeck_coefficient_at_that_power_factor_microvolt_per_K": {"300 K": 169, "600 K": 190, "900 K": 188}, "gap_of_these_bands_eV": 2.87}, "ground_state": {"method": "r²SCAN", "program": "dft", "energy_above_hull_meV_per_atom": 0, "magnetic_order": "none"}, "notes_on_the_results": {"notes": ["The bands are r²SCAN's, corrected by a fit to HSE06's own levels at 38 k-points. Near the edges the fit misses a point that is left out of it by about 3 meV, on average.", "The bands have a gap of 2.87 eV, against a gap of 2.18 eV in r²SCAN with spin–orbit coupling.", "Within 0.3 eV of their top, the valence bands have maxima at Γ (one valley) and at the zone-boundary point k = (0, 0, 0.5) (one valley, 0.16 eV lower). Here k is in the reciprocal axes of the conventional cell. Valleys with a barrier of under 15 meV between them count as one.", "The highest power factor is sought among the dopings of 10¹⁷ to 10²¹ per cm³ that give the coefficient the carriers' own sign, and leave the Fermi level within 0.5 eV of the gap. At 900 K it is still rising at one of those limits."]}, "run_times": {"this_property": ["r²SCAN+SOC single point with band energies, 4 runs (16 atoms, 32 k-points): from 12 s (bands at 25 k-points) to 38 s (bands at 69 k-points) on 16 vCPUs, summing to 1.7 min.", "Gaussian-process model of a hybrid's correction to the bands, 3 runs: 1 to 2 s each on 4 vCPUs (AMD EPYC), summing to 4 s.", "HSE06+SOC single point with band energies, 4 runs (16 atoms, 3×3×3 k-mesh, light settings): from 1.7 min (bands at 6 k-points) to 3.4 min (bands at 9 k-points) on 32 vCPUs (Intel Xeon), summing to 9.4 min.", "BoltzTraP2, band interpolation and Boltzmann transport (16 atoms, 32 bands, 85 irreducible k-points): 8 s on 4 vCPUs (AMD EPYC).", "BoltzTraP2, band interpolation and search for valleys (16 atoms, 32 bands, 85 irreducible k-points): 3 s on 4 vCPUs (AMD EPYC).", "Together these used 5.5 vCPU-hours."]}}